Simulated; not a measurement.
{"formula": "MgNiMn3O8", "space_group": "R-3m", "property": "refractive index and optical absorption", "method": {"name": "r²SCAN+U by independent particles, moved to HSE06's gap, without excitons, local fields, phonons or spin–orbit coupling", "program": "dft", "known_error": "We have no test on magnets, and in our tests on 54 other crystals with direct gaps over 1.2 eV, it missed the refractive index measured below the gap by 3% on average."}, "notes": ["In a magnet one shift for all transitions is crude, and those within an ion's own shell, which colour many such crystals, are missing.", "The onsets share the error of HSE06's gap. In our tests on 44 magnetic insulators of 3d metals, HSE06 missed the measured gap, mostly an edge of absorption, by 0.7 eV on average, and was usually too wide.", "Coordinates of k are in the reciprocal axes of the conventional cell.", "The remaining notes are on the crystal's structure and ground state.", "In our tests on oxides, the gap in r²SCAN with a U missed measured ones by 0.5 eV on average, and was about as often too wide as too narrow.", "r²SCAN+U can choose the wrong magnetic order, or give one to a crystal that really has none."], "structure": {"cell": {"a": 5.79, "c": 14.433}, "sites": [["Mg", "3a", 0, 0, 0], ["Ni", "3b", 0, 0, 0.5], ["Mn", "9e", 0.5, 0, 0], ["O", "6c", 0, 0, 0.2662], ["O", "18h", 0.1542, 0.8458, 0.5969]], "relaxed_in": "r²SCAN+U (U = 2.4 eV on Ni and 1.7 eV on Mn)", "starting_structure": "a calculated one from the Materials Project"}, "values": {"refractive_index_at_long_wavelengths": 2.29, "electronic_permittivity": 5.23, "refractive_index_at_589_nm": 2.42, "refractive_index_at_589_nm_by_polarisation": {"across c": 2.52, "along c": 2.2}, "birefringence_at_long_wavelengths": 0.263, "birefringence_at_589_nm": 0.317, "abbe_number": 12, "onset_of_direct_absorption_at_1_per_μm_eV": 3.39, "onset_above_band_gap_eV": 0.16, "onset_of_direct_absorption_at_10_per_μm_eV": 3.76, "direct_absorption_at_589_nm_per_μm": 0, "efficiency_of_an_ideal_solar_cell_0.5_μm_thick_by_direct_absorption_percent": 1.6}, "ground_state": {"method": "r²SCAN+U", "program": "dft", "energy_above_hull_meV_per_atom": 43, "magnetic_order": "ferrimagnetic"}, "notes_on_the_results": {"notes": ["Every transition is moved up by 0.95 eV, which makes the least direct gap 3.39 eV, as in HSE06. The band gap in HSE06 is 3.23 eV, and without a phonon or the flip of a spin nothing is absorbed between the two.", "The transition across r²SCAN+U's least direct gap, at the zone-boundary point k = (0, 0.5, 1), is weak: its Kane energy 2|p|²/m is 0.69 eV, as a mean over polarisations (0.98 across c and 0.11 along c). The first transition at that point whose mean Kane energy is 1 eV or more lies 0.48 eV higher.", "Some polarisation reaches 1 per μm at 3.39 eV, and at 3.67 eV all of them do, a spread of 0.28 eV. By axis, it is first reached at 3.39 eV across c and 3.67 eV along c.", "Up to 10 eV, the mean ε₂, smoothed by 0.1 eV, has peaks of 7.9 at 4.8 eV and 6.0 at 7.0 eV."]}, "run_times": {"this_property": ["HSE06 single point with band energies (13 atoms, 4×4×4 k-mesh, bands at 1 k-point, spin-polarised): 20 s on 16 vCPUs (AMD EPYC).", "r²SCAN+U single point with independent-particle optics, 2 runs (13 atoms, 7×7×7 k-mesh, spin-polarised): 59 s (1 k-point for the optics, 38 empty bands) and 14 min (54 empty bands, k·p interpolation between the k-points) on 4 vCPUs (AMD EPYC).", "Together these used 63 vCPU-minutes."]}}